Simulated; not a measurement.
{"formula": "AgAu4Sb", "space_group": "Cmmm", "property": "plasma frequency and Fermi velocity", "method": {"name": "r²SCAN", "program": "The DFT code and BoltzTraP2 26.3.1", "known_error": "In our tests on 28 metals, its plasma frequencies missed the measured ones by 13% in the median and were mostly too high, most of all in the magnets Fe and FeSn, at 1.7 and 2.6 times the measured."}, "notes": ["BoltzTraP2 interpolated the bands from 763 irreducible k-points. The sums over the Fermi surface are at 300 K, without spin–orbit coupling. The plasma frequency is Drude's, unscreened. All electrons are taken to have one mean free path λ, which isn't calculated. Correlations that make electrons heavier are left out."], "values": {"plasma_frequency_eV": 6.73, "rms_fermi_velocity_1e5_m_per_s": 10.2, "resistivity_times_mean_free_path_1e-16_ohm_m2": 11.7, "lowest_plasma_frequency_eV": 5.96, "highest_plasma_frequency_eV": 7.45, "resistivity_times_mean_free_path_along_best_axis_1e-16_ohm_m2": 9.56, "resistivity_times_mean_free_path_along_worst_axis_1e-16_ohm_m2": 13.9}, "structure": {"cell": {"a": 5.048, "b": 8.946, "c": 5.015}, "sites": [["Ag", "2a", 0, 0, 0], ["Au", "4i", 0, 0.3281, 0], ["Au", "4j", 0, 0.1642, 0.5], ["Sb", "2c", 0.5, 0, 0.5]], "relaxed_in": "r²SCAN", "starting_structure": "a calculated one from the Alexandria database"}, "ground_state": {"method": "r²SCAN", "program": "dft", "energy_above_hull_meV_per_atom": 105, "magnetic_order": "none"}, "notes_on_the_results": {"notes": ["The plasma frequency is 7.45 eV along a, 6.70 along c and 5.96 along b, with a root mean square of 6.73. On their own k-mesh, these sums have 0.32 states per eV and atom at the Fermi level.", "The resistivity times λ is 9.56 × 10⁻¹⁶ Ω m² along a, 12.6 along c and 13.9 along b, with a harmonic mean of 11.7."]}, "run_times": {"this_property": ["r²SCAN single point with band energies (6 atoms, 448 k-points, bands at 120 k-points): 15 s on 4 vCPUs (AMD EPYC).", "r²SCAN single point with band energies, 4 runs (6 atoms, 448 k-points): from 7 s (bands at 310 k-points) to 11 s (bands at 320 k-points) on 16 vCPUs (AMD EPYC), summing to 39 s.", "BoltzTraP2, band interpolation and Boltzmann transport, 3 runs (6 atoms, 4 bands): from 8 s (310 irreducible k-points) to 11 s (763 irreducible k-points) on 4 vCPUs (Intel Xeon), summing to 28 s.", "Together these used 13 vCPU-minutes."]}}